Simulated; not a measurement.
{"material": "amorphous B₅₆Si₄₄ at 1.993 g/cm³", "family": "covalent amorphous films", "design": {"base": "B", "second": "Si", "second_percent": 44, "third": null, "third_percent": 0, "fourth": null, "fourth_percent": 0, "packing": 84}, "nominal_atomic_percent": {"B": 56.0, "Si": 44.0}, "method": "Learned potentials (NEPs) cooled 6 melts of about 100 atoms (starting temperature 2100 to 2500 K) at 4.6 to 5.5 K/ps, at the design's density. Of several coolings of each, the amorphous one of lowest energy was annealed by the learned potential PET-MAD. The amorphous ones were 6 from NEP89. r²SCAN+rVV10 then relaxed each glass's atoms at 0 K. Springs hindered gas molecules from forming while it was hot, and where there is Si they also hinder any O from bonding to C or H. The density is an input. So fast a quench leaves far more dangling bonds than a real film has, and the composition may really crystallise or unmix. VASP then calculated the cells in r²SCAN+rVV10 at one k-point, without spin. A cell counts as relaxed if no force is over 0.15 eV/Å. A learned potential proposes how the ions follow a strain or a field, and directions in which it slides are pinned. That can leave one cell's modulus a fifth too high. The moduli are Voigt's averages, an upper bound. Neighbours are counted within 0.4 Å of the sum of their covalent radii but not across four-membered rings, and their means are over the atoms other than hydrogen. The mean bond length averages each kind of bond's median, and leaves out bonds to hydrogen. The formation energy is from the elements' crystals and molecules, whose runs had their own cutoff and k-meshes, with no correction. The electrons' responses are plain r²SCAN's. The spectrum is of independent electrons on a finer mesh, with the empty bands raised by HSE06's shift. The index is at 633 nm, from ε∞ in a finite field, with that spectrum's dispersion. A defect's absorption can pull a cell's index below √ε∞.", "check_against_measurements": {"summary": "Against measurements on deposited films, at their measured densities, this method's mean error, and its root-mean-square error in a change, were: Young's modulus 15% high and 31% (9 cases, and 4 with no value); index 31% high and 76% (10 cases, and 7 with no value); dielectric constant κ 4% low and 23% (13 cases, and 1 with no value). Over amorphous materials of all sorts, they were 1% high and 2% for 50 bond lengths, and 1% high and 13% for 53 coordination numbers. The index did no better than predicting no change. No formation energy or thermal conductivity was compared.", "properties": {"Young's modulus": {"bar": "missed, with an error in a change of 31%, against a bar of 22% and 143% for predicting no change", "least_change_taken_as_resolved": "37%"}, "dielectric constant κ": {"bar": "missed, with an error in a change of 23%, against a bar of 15% and 40% for predicting no change", "least_change_taken_as_resolved": "27%"}, "mean bond length": {"bar": "missed, with an error in a change of 2.7% among films, against a bar of 2% and 22% for predicting no change", "least_change_taken_as_resolved": "4%"}, "mean coordination number": {"bar": "missed, with an error in a change of 13% (15% among films), against a bar of 10% and 69% for predicting no change", "least_change_taken_as_resolved": "17%"}}, "failed": {"refractive index": "an error in a change of 76%, against a bar of 3.5% and 18% for predicting no change"}}, "density_g_per_cm3": {"mean": 1.993, "standard_error": 0.0, "cells": 4}, "youngs_modulus_gpa": {"mean": 118.618, "standard_error": 1.501, "cells": 4}, "mean_coordination": {"mean": 4.845, "standard_error": 0.044, "cells": 4}, "mean_bond_length_angstrom": {"mean": 2.024, "standard_error": 0.005, "cells": 4}, "formation_energy_ev_per_atom": {"mean": 0.382, "standard_error": 0.01, "cells": 4}, "pressure_gpa": {"mean": -5.865, "standard_error": 0.616, "cells": 4}, "reuss_lower_bound_on_youngs_modulus_gpa": 113.281, "neighbours": {"B": {"B": {"number": 3.955, "median_distance_angstrom": 1.797}, "Si": {"number": 1.442, "median_distance_angstrom": 2.085}}, "Si": {"B": {"number": 1.835, "median_distance_angstrom": 2.085}, "Si": {"number": 2.307, "median_distance_angstrom": 2.421}}}, "notes_on_the_results": {"remarks": ["At this density 1 of the 6 melts ended with a large hole, or with no network that runs through the cell in all three directions, and is left out.", "Cell 1 gave no response to a field. Its gap in r²SCAN is under 0.25 eV, which is too narrow for a finite field.", "Cell 3 gave no response to a field. The electrons didn't reach self-consistency.", "Cell 4 gave no response to a field. Its gap in r²SCAN is under 0.25 eV, which is too narrow for a finite field.", "Cell 5 gave no relaxation. The relaxation stalled.", "The cells that count have small voids, as 4% of their volume lies over 2.5 Å from any atom.", "HSE06's highest filled and lowest empty levels at Γ, which may be a defect's, lie 0.48, 0.34, 0.47 eV apart in the cells. It puts the six levels on each side of the gap 0.35 eV further apart, on average, than r²SCAN does."]}, "run_times": ["melt and quenches on learned NEPs in LAMMPS, and an anneal on PET-MAD-S 1.6, 6 runs (100 atoms): 4,901 to 6,369 s each on 4 vCPUs (AMD EPYC).", "r²SCAN+rVV10 relaxation in VASP, 5 runs (100 atoms): 567 to 1,100 s each on 16 vCPUs (AMD EPYC).", "a step, with no result, 3 runs: 58 to 2,824 s each on 16 vCPUs (AMD EPYC).", "r²SCAN+rVV10 elastic constants in VASP, 4 runs (100 atoms): 664 to 1,003 s each on 16 vCPUs (AMD EPYC).", "HSE06 levels in VASP, 3 runs (100 atoms): 61 to 121 s each on 16 vCPUs (AMD EPYC, Intel Xeon).", "r²SCAN optical spectrum in VASP, 3 runs (100 atoms): 252 to 464 s each on 16 vCPUs (AMD EPYC)."]}